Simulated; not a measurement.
{"formula": "In2HfF6", "space_group": "P-3m1", "property": "band gap under pressure", "method": {"name": "r²SCAN+rVV10, from cells of slightly less and more volume with the shape and atoms relaxed, at 0 K", "program": "dft", "known_error": "In our tests of r²SCAN on nine mostly stiff crystals without moments, the gap's dE/d ln V was on average 1.0 eV from the measured one and its dE/dP 7 meV per GPa, though a soft crystal's error per GPa can be many times that."}, "notes": ["Its molecules, chains or layers are only weakly bound to one another, so the modulus, and any slope per GPa, is rough.", "The slopes leave out spin–orbit coupling, which can change them.", "The remaining notes are on the crystal's structure and ground state.", "The gap of a halide in r²SCAN+rVV10 is typically 25 to 35% too narrow, by our tests."], "caution": "Some of these results are doubtful; see the notes after them.", "structure": {"cell": {"a": 6.083, "c": 4.861}, "sites": [["In", "2d", "1/3", "2/3", 0.5746], ["Hf", "1a", 0, 0, 0], ["F", "6i", 0.1567, 0.8433, 0.234]], "relaxed_in": "r²SCAN+rVV10", "starting_structure": "a calculated one from the Alexandria database"}, "values": {"gap_slope_with_pressure_meV_per_GPa": 416, "gap_slope_with_log_volume_eV": -5.65, "least_direct_gap_slope_with_log_volume_eV": -1.07, "hydrostatic_bulk_modulus_GPa": 13.6}, "ground_state": {"method": "r²SCAN+rVV10", "program": "dft", "energy_above_hull_meV_per_atom": 69, "band_gap_eV": 3.4, "band_gap_with_spin_orbit_eV": 3.38, "magnetic_order": "none"}, "notes_on_the_results": {"notes": ["With 2% less and more volume (steps of 0.02 in ln V), and the shape and atoms relaxed, the pressure changes by +0.32 and −0.22 GPa, which is a bulk modulus of 13.6 GPa. Each 1% of volume changes a by 0.19% and c by 0.63%.", "The r²SCAN+rVV10 gap changes by +109 meV when squeezed and by −116 meV when stretched, so dE/d ln V is −5.65 eV and dE/dP is 416.3 meV per GPa.", "The least direct gap changes by +21 meV when squeezed and by −21 meV when stretched, so its dE/d ln V is −1.07 eV and its dE/dP is 78.7 meV per GPa.", "In this method a strain lowers the structure's energy, so it is mechanically unstable, and these results are for it with its symmetry kept.", "The remaining notes are on the crystal's structure and ground state.", "Started from a learned potential's guess instead, DFT relaxes the crystal into another form, with space group P-3m1 and 20.07 Å³ per atom, which is 3 meV per atom lower.", "Another structure of this formula, one from Alexandria in space group C2/m, lies 6 meV per atom below the crystal."]}, "run_times": {"this_property": ["r²SCAN+rVV10 relaxation in a fixed cell, 7 runs (9 atoms, 252 k-points): from 4 s (1 step) to 10 s (2 steps) on 16 vCPUs, summing to 51 s.", "r²SCAN+rVV10 single point with band energies, 3 runs (9 atoms, 80 k-points, bands at 53 k-points): 21 to 23 s each on 4 vCPUs (Intel Xeon), summing to 66 s.", "Together these used 18 vCPU-minutes."]}}